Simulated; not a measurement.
{"material": "AlN with Sr on 25% of the cation sites and Ge on 25% of the cation sites, stress-free", "wanted": "its permittivity, stiffness and piezoelectric constants", "series": ["AlN with 12 X on cation sites and 12 Ge on cation sites, in a cell of 48 formula units, stress-free: the element X changes", "AlN with 12 Sr on cation sites and 12 X on cation sites, in a cell of 48 formula units, stress-free: the element X changes", "AlN with n Sr on cation sites and n Ge on cation sites, in a cell of 48 formula units, stress-free: the number n changes"], "method": "Plane-wave PAW DFT in our DFT code, at 0 K, in a neutral periodic cell of 48 formula units, Al24Sr12Ge12N48, with a smooth cutoff centred at 570 eV (510 in HSE06). Structures were searched with the learned potential PET-MAD, and relaxed on the forces of r²SCAN+rVV10. The cations are in one fixed quasi-random arrangement. The cell's a and c are relaxed, and it keeps its hexagonal shape. Values in r²SCAN, PBEsol, LDA and HSE06 are each relaxed again in that functional, on its own lattice. Gaps are between the last filled and the first empty level on four k-points that include Γ, after a search for lower electronic states. Optical permittivities and Born charges are by perturbation theory, on k-points that our DFT code refines. The ions' harmonic response, the stiffness and the Berry phases are by finite differences on the k-point (¼, ¼, ¼), and in HSE06 on those four points.", "definitions": "Permittivities are relative and at fixed strain, stiffnesses are at fixed field, and piezoelectric constants are the proper ones. All are those of one domain, with no part from moving walls, hopping defects or a change of phase. Axis 3 is c, from a cation to the anion that it bonds along c, and the tensors are averaged about it. d33f = e33/C33 and e31f = e31 − e33·C13/C33 are a clamped film's, kt² = e33²/(e33² + ε₀·ε33·C33), and the sound speed is the longitudinal one at open circuit. The effective polar frequency is that at which one vibration with all the Born charges' strength would give the ions' part of the permittivity. The shifts are means along axis 3, for a field or a strain along it, and linearity is tested only there. Coordinations are Hoppe's effective ones.", "known_errors": ["Mean errors of r²SCAN+rVV10 against measurements at room temperature, with marks that were set beforehand: undoped wurtzites' stiffness, 5% on 15 values (mark 10%); undoped wurtzites' piezoelectric constants, 17% on 6 values (mark 20%); undoped wurtzites' static permittivity, 8% on 5 values (mark 15%); AlScN's stiffness, 5% on 14 values (mark 10%) and 8% on 6 changes with doping (mark 50%); AlScN's piezoelectric constants e, 10% on 11 values (mark 20%) and 22% on 2 changes with doping (mark 50%); AlScN's piezoelectric constants d, 13% on 7 values (mark 30%); d33 in wurtzite alloys other than AlScN, 57% on 4 values (mark 30%), which misses; their gain in d33, 37% on 6 changes with doping (mark 50%); AlN alloys' coupling, 36% on 7 values (mark 30%) and 65% on 2 changes with doping (mark 50%), which misses; AlN alloys' sound speed, 6% on 5 values (mark 7%) and 20% on 3 changes with doping (mark 50%); AlN alloys' static permittivity, 19% on 8 values (mark 20%); wurtzites' optical permittivity, 12% on 11 values (mark 10%) and 37% on 5 changes with doping (mark 50%), which misses.", "For AlN and its alloys alone, the sizes were off by these amounts: static permittivity −35 to +15% (9 values); constants e −13 to +24% (14 values); constants d −22 to +28% (9 values); coupling −4 to +94% (7 values); stiffness −16 to +14% (19 values); optical permittivity −6 to −3% (3 values).", "Most alloys' measured values are films' or resonators', and laboratories differ by up to about half, so that error may not all be the method's. Strained films, GaN's piezoelectric constants and hosts other than AlN, GaN and ZnO weren't checked against measurements.", "Against denser k-meshes, in three alloys, the semilocal permittivities, stiffnesses and e33 moved by 0.2% at most, and the shears' e by under 2%.", "In 8 polar cells VASP, along our DFT code's patterns of shifts, differed on average by 12.6% in the ions' part of ε33, 1.2% in e33 and 0.3% in C33.", "In 12 nitride alloys, the standard deviation between two or three quasi-random arrangements was 0 to 8% in e33, 1 to 12% in d33f and 0 to 5% in ε33."], "phases": {"wurtzite": {"static_permittivity_33": {"r²SCAN+rVV10": 12.87, "r²SCAN": 13.23, "PBEsol": 13.67, "LDA": 13.19, "HSE06": 12.97}, "static_permittivity_11": {"r²SCAN+rVV10": 10.95, "r²SCAN": 11.06, "PBEsol": 11.7, "LDA": 11.36, "HSE06": 10.66}, "optical_permittivity_33": {"r²SCAN+rVV10": 5.24, "r²SCAN": 5.21, "PBEsol": 5.8, "LDA": 5.68, "HSE06": 4.92}, "optical_permittivity_11": {"r²SCAN+rVV10": 5.16, "r²SCAN": 5.13, "PBEsol": 5.7, "LDA": 5.6, "HSE06": 4.85}, "e33_C_per_m2": {"r²SCAN+rVV10": 0.73, "r²SCAN": 0.62, "PBEsol": 0.86, "LDA": 0.93, "HSE06": 0.65}, "e31_C_per_m2": {"r²SCAN+rVV10": -0.35, "r²SCAN": -0.32, "PBEsol": -0.36, "LDA": -0.4, "HSE06": -0.35}, "e15_C_per_m2": {"r²SCAN+rVV10": -0.25, "r²SCAN": -0.22, "PBEsol": -0.26, "LDA": -0.29, "HSE06": -0.23}, "d33_pm_per_V": {"r²SCAN+rVV10": 4.3, "r²SCAN": 3.8, "PBEsol": 5.5, "LDA": 5.6, "HSE06": 4.0}, "d31_pm_per_V": {"r²SCAN+rVV10": -2.1, "r²SCAN": -1.9, "PBEsol": -2.5, "LDA": -2.6, "HSE06": -2.0}, "d15_pm_per_V": {"r²SCAN+rVV10": -3.5, "r²SCAN": -3.2, "PBEsol": -4.0, "LDA": -4.3, "HSE06": -3.2}, "d33f_pm_per_V": {"r²SCAN+rVV10": 2.9, "r²SCAN": 2.52, "PBEsol": 3.68, "LDA": 3.74, "HSE06": 2.6}, "e31f_C_per_m2": {"r²SCAN+rVV10": -0.6, "r²SCAN": -0.54, "PBEsol": -0.67, "LDA": -0.73, "HSE06": -0.57}, "thickness_coupling_kt2_percent": {"r²SCAN+rVV10": 1.8, "r²SCAN": 1.3, "PBEsol": 2.5, "LDA": 2.9, "HSE06": 1.4}, "C33_GPa": {"r²SCAN+rVV10": 251, "r²SCAN": 247, "PBEsol": 234, "LDA": 248, "HSE06": 249}, "C11_GPa": {"r²SCAN+rVV10": 234, "r²SCAN": 231, "PBEsol": 221, "LDA": 234, "HSE06": 237}, "C12_GPa": {"r²SCAN+rVV10": 115, "r²SCAN": 111, "PBEsol": 109, "LDA": 117, "HSE06": 112}, "C13_GPa": {"r²SCAN+rVV10": 87, "r²SCAN": 85, "PBEsol": 84, "LDA": 90, "HSE06": 86}, "C44_GPa": {"r²SCAN+rVV10": 70, "r²SCAN": 70, "PBEsol": 65, "LDA": 68, "HSE06": 72}, "sound_speed_along_c_km_per_s": {"r²SCAN+rVV10": 7.6, "r²SCAN": 7.55, "PBEsol": 7.38, "LDA": 7.51, "HSE06": 7.57}, "gap_eV": {"r²SCAN+rVV10": 1.2, "r²SCAN": 1.21, "PBEsol": 0.81, "LDA": 0.96, "HSE06": 2.04}, "lattice_constants_A": {"r²SCAN+rVV10": [3.341, 5.255], "r²SCAN": [3.349, 5.268], "PBEsol": [3.346, 5.256], "LDA": [3.317, 5.21], "HSE06": [3.343, 5.254]}, "what_explains_them_in_r²SCAN+rVV10": {"c_over_a": 1.573, "mean_u": 0.3877, "least_and_most_buckling_of_a_column_A": [0.03, 0.89], "volume_per_cation_site_A3": 25.41, "density_g_per_cm3": 4.415, "by_element": {"Al": {"coordination": 3.8, "bond_A": 1.91, "bader_charge_e": 2.48, "born_charge_11_33_e": [2.64, 2.75], "shift_against_N_pm_per_MV_per_cm": 0.36, "shift_against_N_pm_per_percent_of_strain": 0.45}, "Sr": {"coordination": 4.3, "bond_A": 2.452, "bader_charge_e": 1.44, "born_charge_11_33_e": [2.31, 2.37], "shift_against_N_pm_per_MV_per_cm": 0.55, "shift_against_N_pm_per_percent_of_strain": 1.82}, "Ge": {"coordination": 3.7, "bond_A": 1.879, "bader_charge_e": 1.98, "born_charge_11_33_e": [3.13, 3.08], "shift_against_N_pm_per_MV_per_cm": 0.28, "shift_against_N_pm_per_percent_of_strain": 0.44}, "N": {"coordination": 3.0, "bond_A": 1.905, "bader_charge_e": -2.09, "born_charge_11_33_e": [-2.68, -2.74]}}, "largest_shear_stress_that_the_held_shape_leaves_GPa": 2.3, "effective_polar_frequency_11_33_per_cm": [487, 432], "ions'_part_of_the_permittivity_33": {"linear": 7.64, "between fields of ±1 MV/cm": 7.63}, "with_the_ions_clamped": {"e33_C_per_m2": -0.53, "C33_GPa": 355}, "ions'_part_of_e33_C_per_m2": {"linear": 1.25, "between strains of ±0.5%": 1.25}}}}, "changes": {"from": "AlN, stress-free", "the wurtzite phase's static permittivity along c": {"r²SCAN+rVV10": 3.72, "r²SCAN": 4.06, "PBEsol": 3.88, "LDA": 3.66, "HSE06": 3.82, "methods_agree_on_the_sign": "yes"}, "the wurtzite phase's e33, in C/m²": {"r²SCAN+rVV10": -0.78, "r²SCAN": -0.84, "PBEsol": -0.73, "LDA": -0.71, "HSE06": -0.88, "methods_agree_on_the_sign": "yes"}, "the wurtzite phase's d33 with its plane clamped, in pm/V": {"r²SCAN+rVV10": -1.02, "r²SCAN": -1.29, "PBEsol": -0.8, "LDA": -0.69, "HSE06": -1.42, "methods_agree_on_the_sign": "yes"}, "the wurtzite phase's thickness coupling kt², in %": {"r²SCAN+rVV10": -5.0, "r²SCAN": -5.1, "PBEsol": -5.1, "LDA": -5.0, "HSE06": -5.7, "methods_agree_on_the_sign": "yes"}, "the wurtzite phase's C33, in GPa": {"r²SCAN+rVV10": -133, "r²SCAN": -137, "PBEsol": -120, "LDA": -123, "HSE06": -132, "methods_agree_on_the_sign": "yes"}}, "r²SCAN+rVV10_structure_of_the_wurtzite_phase": {"cell_A": [[10.024, 0.0, 0.0], [0.0, 11.575, 0.0], [0.0, 0.0, 10.511]], "fractional_positions": {"Al": "0.0019 0.9920 0.9997; 0.1671 0.2517 0.9981; 0.9824 0.0082 0.5048; 0.1292 0.2542 0.5109; 0.9741 0.1732 0.7536; 0.1345 0.4020 0.7425; 0.9821 0.6624 0.2547; 0.9949 0.5041 0.5093; 0.9968 0.6546 0.7405; 0.3383 0.1807 0.2616; 0.5140 0.4258 0.2286; 0.5217 0.2552 0.4919; 0.5126 0.9346 0.2698; 0.5267 0.9041 0.7547; 0.8214 0.2709 0.9864; 0.6805 0.0005 0.5039; 0.8349 0.2512 0.5088; 0.6717 0.1661 0.7394; 0.8310 0.4235 0.7394; 0.6714 0.5033 0.0147; 0.8200 0.9178 0.2691; 0.6654 0.5023 0.4997; 0.8353 0.7550 0.4981; 0.6769 0.6643 0.7372", "Sr": "0.9867 0.1678 0.2257; 0.1643 0.4307 0.2440; 0.1594 0.9141 0.2413; 0.1436 0.9043 0.7562; 0.3659 0.0026 0.9888; 0.3392 0.0080 0.5031; 0.3284 0.1745 0.7288; 0.5304 0.3954 0.7790; 0.3253 0.4938 0.9917; 0.3465 0.6488 0.7213; 0.7147 0.0167 0.0031; 0.8245 0.7525 0.9951", "Ge": "0.9876 0.4983 0.9873; 0.1696 0.7431 0.0130; 0.1460 0.7550 0.5009; 0.5071 0.2567 0.0211; 0.5036 0.7426 0.9927; 0.3418 0.6692 0.2646; 0.3266 0.4064 0.5144; 0.5162 0.7634 0.5014; 0.6644 0.1719 0.2607; 0.8198 0.4276 0.2511; 0.6645 0.6758 0.2632; 0.8391 0.9232 0.7340", "N": "0.9397 0.9762 0.1607; 0.1988 0.2387 0.1699; 0.9861 0.1678 0.4532; 0.1428 0.4145 0.4663; 0.9610 0.0285 0.6747; 0.1116 0.2541 0.6860; 0.9869 0.1676 0.9478; 0.1173 0.3995 0.9315; 0.9521 0.5167 0.1685; 0.1611 0.6982 0.1910; 0.9906 0.6599 0.4357; 0.1251 0.9086 0.4756; 0.9866 0.4983 0.6892; 0.1396 0.7154 0.6633; 0.0332 0.6474 0.9250; 0.1559 0.8993 0.9974; 0.3667 0.0236 0.2489; 0.5080 0.2490 0.2124; 0.3246 0.2353 0.4523; 0.5131 0.4155 0.4409; 0.3663 0.9699 0.7379; 0.5366 0.2276 0.6554; 0.3485 0.2267 0.9446; 0.5328 0.4089 0.0332; 0.3731 0.5245 0.2226; 0.5085 0.7589 0.1941; 0.3349 0.7182 0.4360; 0.5438 0.9069 0.4407; 0.3115 0.4390 0.6858; 0.5449 0.7584 0.6708; 0.3335 0.6990 0.9538; 0.5645 0.8755 0.9302; 0.6682 0.0141 0.2293; 0.7890 0.2826 0.1729; 0.6799 0.1710 0.4377; 0.8317 0.4204 0.4335; 0.6774 0.9996 0.6912; 0.8218 0.2624 0.6938; 0.6587 0.2076 0.9214; 0.8237 0.4319 0.9309; 0.6737 0.5220 0.2040; 0.8208 0.7534 0.2321; 0.6614 0.6660 0.4414; 0.8328 0.9168 0.4501; 0.6958 0.5166 0.6710; 0.8392 0.7510 0.6872; 0.6237 0.6324 0.9192; 0.8898 0.9180 0.8940"}}, "run_times": ["one phase's search with PET-MAD, and its r²SCAN+rVV10 relaxations in our DFT code, 2 runs (96 atoms): 240 to 471 s each on 8 vCPUs (AMD EPYC, Intel Xeon).", "r²SCAN+rVV10 relaxations and responses to fields and strains, for 1 phase, in our DFT code (96 atoms): 2,308 s on 16 vCPUs (AMD EPYC).", "the phases relaxed again in r²SCAN, in our DFT code, with steps from PET-MAD (96 atoms): 64 s on 8 vCPUs (Intel Xeon).", "r²SCAN relaxations and responses to fields and strains, for 1 phase, in our DFT code (96 atoms): 1,208 s on 16 vCPUs (AMD EPYC).", "the phases relaxed again in PBEsol, in our DFT code, with steps from PET-MAD (96 atoms): 52 s on 8 vCPUs (Intel Xeon).", "PBEsol relaxations and responses to fields and strains, for 1 phase, in our DFT code (96 atoms): 1,338 s on 16 vCPUs (AMD EPYC).", "the phases relaxed again in LDA, in our DFT code, with steps from PET-MAD (96 atoms): 46 s on 8 vCPUs (Intel Xeon).", "LDA relaxations and responses to fields and strains, for 1 phase, in our DFT code (96 atoms): 1,136 s on 16 vCPUs (AMD EPYC).", "HSE06 relaxations and responses to fields and strains, for 1 phase, in our DFT code (96 atoms): 221 s on one H100."]}